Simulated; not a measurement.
{"material": "amorphous Ge₄₈Sb₅Se₂₉Te₁₈", "family": "selector and phase-change alloys", "design": {"base": "Ge", "second": "Te", "second_percent": 18, "third": "Sb", "third_percent": 5, "fourth": "Se", "fourth_percent": 29}, "nominal_atomic_percent": {"Ge": 48.0, "Sb": 5.0, "Se": 29.0, "Te": 18.0}, "method": "One cell of this glass, which learned potentials quenched from the melt and DFT then relaxed. One cell's values scatter about the glass's. The melts were cooled under a load, which was chosen to bring six trial glasses near their measured densities. So fast a quench leaves more disorder than a real glass has, and the composition may really crystallise or unmix. VASP then calculated the cells in r²SCAN+rVV10 at one k-point, without spin. A cell counts as relaxed if no force is over 0.15 eV/Å. A learned potential proposes how the ions follow a strain or a field, and directions in which it slides are pinned. That can leave one cell's modulus a fifth too high. The moduli are Voigt's averages, an upper bound. Neighbours are counted within 0.4 Å of the sum of their covalent radii but not across four-membered rings, and their means are over the atoms. The mean bond length averages each kind of bond's median. The formation energy is from the elements' crystals and molecules, whose runs had their own cutoff and k-meshes, with no correction. The electrons' responses are plain r²SCAN's. The spectrum is of independent electrons on a finer mesh, with the empty bands raised by HSE06's shift. Tauc's line is fitted where α is 100,000 to 400,000 per cm. The index is at 1550 nm, from that spectrum alone. The index leaves out the defects' absorption, below the Tauc gap or under 0.25 eV in r²SCAN. A nearly gapless cell's index can be a fifth from the others'.", "check_against_measurements": {"summary": "Against measurements on chalcogenide films and glasses, this method's mean error, and its root-mean-square error in a change, were: density 3% low and 4% (32 cases, and 1 with no value); Young's modulus 14% low and 20% (32 cases); index 7% high and 11% (18 cases); dielectric constant κ 4% high and 24% (8 cases, and 2 with no value); Tauc gap 22% low and 29% (27 cases). Over amorphous materials of all sorts, they were 1% high and 2% for 50 bond lengths, and 1% high and 13% for 53 coordination numbers. Between like materials the Tauc gap did no better than predicting no change. There were too few cases to judge dielectric constant κ. No formation energy or thermal conductivity was compared.", "properties": {"density": {"bar": "met", "least_change_taken_as_resolved": "10%"}, "Young's modulus": {"bar": "missed, with an error in a change of 20%, against a bar of 13% and 44% for predicting no change", "least_change_taken_as_resolved": "22%"}, "refractive index": {"bar": "missed, with an error in a change of 11%, against a bar of 3.5% and 22% for predicting no change", "least_change_taken_as_resolved": "13%"}, "mean bond length": {"bar": "missed, with an error in a change of 2.7% among films, against a bar of 2% and 22% for predicting no change", "least_change_taken_as_resolved": "4%"}, "mean coordination number": {"bar": "missed, with an error in a change of 13% (15% among films), against a bar of 10% and 69% for predicting no change", "least_change_taken_as_resolved": "17%"}}, "failed": {"Tauc gap, between like materials": "an error in a change of 29%, against a bar of 9% and 24% for predicting no change"}}, "atoms_in_the_cell": {"Ge": 48, "Sb": 6, "Se": 29, "Te": 18}, "density_g_per_cm3": 5.078, "youngs_modulus_gpa": 28.145, "mean_coordination": 2.99, "mean_bond_length_angstrom": 2.569, "formation_energy_ev_per_atom": -0.024, "static_dielectric_constant": 22.544, "refractive_index": 4.17, "tauc_gap_ev": 0.47, "bulk_modulus_gpa": 21.772, "shear_modulus_gpa": 10.955, "electronic_dielectric_constant": 13.847, "hse06_gap_between_levels_at_gamma_ev": 0.757, "failures": [], "structure_from_the_learned_potential": {"cubic_cell_side_angstrom": 14.199, "positions_angstrom": {"Ge": [[12.515, 0.946, 10.315], [2.803, 10.513, 4.667], [9.901, 0.543, 13.986], [9.653, 3.701, 11.002], [7.692, 2.338, 7.441], [2.964, 6.585, 6.43], [7.093, 1.458, 9.763], [12.419, 3.684, 0.296], [4.795, 12.124, 1.075], [0.755, 1.192, 10.449], [7.78, 11.884, 9.467], [13.647, 13.883, 1.526], [13.741, 1.61, 14.161], [5.048, 9.002, 8.641], [1.052, 5.259, 7.268], [9.761, 8.032, 6.24], [7.381, 7.397, 5.721], [13.368, 7.694, 0.072], [10.092, 1.478, 7.458], [2.31, 3.806, 4.301], [0.249, 12.201, 14.008], [1.353, 7.285, 3.519], [6.583, 8.785, 13.691], [11.032, 4.408, 3.977], [6.886, 4.871, 0.577], [13.608, 4.334, 2.404], [3.354, 4.2, 0.991], [11.221, 13.246, 1.539], [8.25, 5.834, 2.452], [6.442, 5.501, 11.328], [4.712, 6.674, 8.114], [1.584, 1.675, 12.749], [11.806, 4.519, 12.174], [0.141, 12.655, 6.67], [11.616, 12.887, 9.747], [2.057, 8.858, 6.479], [12.132, 7.581, 3.797], [11.514, 10.868, 0.983], [8.643, 11.353, 7.104], [4.535, 3.578, 9.024], [1.395, 13.045, 10.053], [2.183, 1.288, 6.828], [13.356, 6.802, 7.842], [1.167, 10.121, 0.943], [6.482, 9.975, 10.419], [4.822, 12.265, 4.839], [7.985, 11.863, 1.937], [1.147, 13.744, 3.372]], "Sb": [[8.573, 1.299, 3.663], [13.824, 7.133, 10.493], [1.79, 3.018, 8.799], [2.448, 12.077, 12.353], [3.765, 5.971, 3.925], [6.359, 5.116, 6.782]], "Se": [[3.393, 0.149, 13.146], [12.638, 10.845, 13.099], [2.767, 9.767, 8.63], [5.462, 2.65, 11.073], [9.04, 1.381, 11.197], [8.515, 4.971, 12.951], [3.799, 2.342, 5.472], [5.165, 10.349, 12.353], [6.866, 13.512, 0.692], [3.845, 5.725, 10.088], [13.224, 9.407, 2.151], [6.076, 13.495, 9.937], [6.047, 10.883, 3.025], [12.153, 0.399, 12.714], [0.174, 4.241, 5.315], [2.846, 9.223, 2.52], [0.781, 6.119, 1.383], [2.539, 3.813, 12.877], [11.721, 2.668, 8.831], [10.43, 2.619, 1.138], [7.031, 7.656, 3.36], [0.591, 11.536, 4.379], [13.872, 4.557, 10.863], [1.477, 2.684, 2.311], [13.857, 8.834, 6.628], [8.515, 4.287, 4.272], [0.286, 0.754, 5.379], [10.644, 9.361, 4.494], [9.676, 12.892, 3.438]], "Te": [[11.333, 7.104, 11.77], [10.665, 6.496, 1.606], [9.993, 9.352, 8.425], [10.925, 13.13, 7.266], [6.12, 9.681, 6.371], [7.879, 8.057, 11.424], [9.174, 9.761, 0.844], [2.795, 13.035, 7.663], [1.549, 8.507, 13.141], [9.737, 11.895, 11.262], [11.095, 1.763, 4.987], [5.009, 6.473, 13.949], [3.781, 13.964, 2.938], [8.214, 5.051, 8.996], [13.68, 11.29, 9.645], [5.731, 2.707, 1.284], [11.179, 5.774, 6.573], [7.125, 0.158, 5.784]]}}, "structure_relaxed_by_dft": {"cubic_cell_side_angstrom": 14.226, "positions_angstrom": {"Ge": [[12.477, 0.946, 10.318], [2.8, 10.699, 4.689], [9.971, 0.635, 14.139], [9.827, 3.663, 10.902], [7.49, 2.477, 7.666], [2.822, 6.576, 6.499], [7.148, 1.431, 9.982], [12.726, 3.697, 0.259], [4.902, 11.975, 0.919], [0.686, 1.273, 10.495], [7.778, 11.894, 9.572], [13.834, 13.867, 1.671], [13.805, 1.493, 14.218], [4.983, 9.041, 8.516], [0.962, 5.165, 7.375], [9.705, 8.121, 6.238], [7.342, 7.528, 5.644], [13.554, 7.823, 14.21], [9.908, 1.435, 7.498], [2.233, 3.68, 4.405], [0.345, 12.265, 14.092], [1.424, 7.373, 3.399], [6.662, 8.747, 13.611], [11.064, 4.126, 3.561], [6.953, 4.852, 0.577], [13.794, 4.645, 2.328], [3.432, 4.235, 1.021], [11.399, 13.267, 1.46], [8.252, 5.818, 2.479], [6.528, 5.526, 11.465], [4.665, 6.678, 8.076], [1.575, 1.721, 12.79], [11.873, 4.446, 12.234], [0.148, 12.401, 6.809], [11.575, 12.88, 9.845], [1.961, 8.882, 6.388], [12.221, 7.618, 4.056], [11.644, 10.862, 0.954], [8.551, 11.445, 7.164], [4.701, 3.584, 9.166], [1.356, 13.127, 10.144], [1.997, 1.191, 7.078], [13.262, 6.794, 7.819], [1.245, 10.169, 0.972], [6.423, 9.926, 10.335], [4.942, 12.722, 4.574], [8.119, 11.842, 1.786], [1.226, 14.158, 3.658]], "Sb": [[8.516, 1.218, 3.514], [13.73, 7.132, 10.479], [1.981, 3.039, 8.942], [2.516, 12.196, 12.402], [3.681, 5.871, 4.069], [6.327, 5.241, 6.615]], "Se": [[3.464, 0.294, 13.046], [12.781, 10.913, 13.094], [2.672, 9.727, 8.613], [5.53, 2.704, 11.267], [9.119, 1.345, 11.361], [8.575, 4.998, 13.027], [3.556, 1.969, 5.434], [5.092, 10.159, 12.293], [6.988, 13.324, 0.361], [3.89, 5.742, 10.103], [13.337, 9.414, 2.153], [6.126, 13.503, 10.22], [6.199, 11.035, 3.018], [12.123, 0.464, 12.731], [0.112, 4.051, 5.46], [2.923, 9.29, 2.502], [1.041, 6.288, 1.174], [2.46, 3.894, 12.977], [11.609, 2.663, 8.848], [10.659, 2.77, 1.214], [7.02, 7.685, 3.278], [0.589, 11.778, 4.313], [13.868, 4.571, 10.828], [1.482, 2.849, 2.264], [13.776, 8.833, 6.632], [8.587, 4.197, 4.214], [14.005, 0.633, 6.449], [10.667, 9.47, 4.565], [9.764, 12.895, 3.305]], "Te": [[11.269, 7.031, 11.822], [10.733, 6.485, 1.852], [9.898, 9.384, 8.455], [10.812, 13.09, 7.373], [5.927, 9.715, 6.182], [7.955, 8.059, 11.309], [9.297, 9.711, 0.727], [2.808, 12.992, 7.823], [1.733, 8.738, 13.066], [9.753, 11.805, 11.37], [10.945, 1.575, 5.001], [5.056, 6.476, 13.936], [3.761, 13.962, 2.453], [8.169, 4.917, 8.844], [13.691, 11.344, 9.84], [5.739, 2.659, 1.238], [11.161, 5.877, 6.369], [6.989, 0.124, 5.565]]}}, "run_times": ["melt and quench on a learned NEP in LAMMPS, and an anneal on PET-MAD-S 1.6, 6 runs (99 to 101 atoms): 1,180 to 1,227 s each on 4 vCPUs (AMD EPYC).", "r²SCAN+rVV10 relaxation in VASP, 6 runs (99 to 101 atoms): 572 to 1,329 s each on 16 vCPUs (AMD EPYC, Intel Xeon).", "r²SCAN response to a field in VASP, 4 runs (99 to 101 atoms): 2,928 to 4,942 s each on 16 vCPUs (AMD EPYC).", "r²SCAN+rVV10 force constants in VASP, 4 runs (99 to 101 atoms): 459 to 699 s each on 16 vCPUs (AMD EPYC).", "r²SCAN+rVV10 elastic constants in VASP, 6 runs (99 to 101 atoms): 823 to 1,734 s each on 16 vCPUs (AMD EPYC, Intel Xeon).", "HSE06 levels in VASP, 4 runs (99 to 101 atoms): 119 to 214 s each on 16 vCPUs (AMD EPYC, Intel Xeon).", "r²SCAN optical spectrum in VASP, 4 runs (99 to 101 atoms): 360 to 1,070 s each on 16 vCPUs (AMD EPYC, Intel Xeon)."]}